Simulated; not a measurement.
{"formula": "YZn3Ga", "space_group": "I4mm", "property": "Bader charges", "method": {"name": "r²SCAN, with Bader's analysis of the density", "program": "our DFT code", "known_error": "In our tests on over 100 crystals, our DFT code's and VASP's mean charges of an element differed by 0.01 e in the median, and by about 0.3 e at most, in perchlorates, where our DFT code's match a calculation with all the electrons."}, "notes": ["Sites are numbered by element in the order of the structure's list, and are given only where an element's atoms differ by 0.05 e or more.", "A Bader charge is not an oxidation state: in a salt it's usually smaller, and in an alloy it also counts how the atoms share the space.", "Our own script averages the atoms' charges, and gives any maximum of the density on a bond between two like atoms of a non-metal or metalloid to those atoms.", "Electrons between the atoms, as in an electride, count as an atom's unless the density has a maximum there."], "structure": {"cell": {"a": 4.113, "c": 10.503}, "sites": [["Y", "2a", 0, 0, 0], ["Zn", "2a", 0, 0, 0.3829], ["Zn", "4b", 0, 0.5, 0.2497], ["Ga", "2a", 0, 0, 0.6111]], "relaxed_in": "r²SCAN", "starting_structure": "a calculated one from the Alexandria database"}, "values": {"mean_charges_e": {"Y": 1.68, "Zn": -0.33, "Ga": -0.7}, "charges_of_unlike_sites_e": {"Zn1": -0.54, "Zn2": -0.23}, "mean_basin_volumes_Å3": {"Y": 16.6, "Zn": 17.3, "Ga": 20.3}}, "ground_state": {"method": "r²SCAN", "program": "our DFT code", "energy_above_hull_meV_per_atom": 6, "magnetic_order": "none"}, "run_times": {"this_property": ["Our DFT code, r²SCAN single point with Bader charges (5 atoms, 972 k-points): 20 s on 4 vCPUs (AMD EPYC)."]}}